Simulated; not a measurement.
{"formula": "KHgScF6", "space_group": "P-31c", "property": "orbital make-up of the electronic states", "method": {"name": "r²SCAN, with Löwdin's projections of the states", "program": "our DFT code", "known_error": "In our tests on 61 crystals, our DFT code and VASP agreed within 0.05 eV on a centre and 1 point on a share nine times in ten, but another choice of orbitals often changes a share by 10 to 60% of itself, and typically moves a centre by 0.1 eV, or by 0.3 for an early metal's d and 0.7 for a metal's p."}, "notes": ["Our DFT code projects the states on free atoms' orbitals, made orthogonal by Löwdin's method, and our own script averages over energy, so counts and shares are approximate.", "A shell's centre is the mean energy of the middle 80% of its filled states, over all its element's atoms, and its marks are the means around their 10% and 90% points. Its count includes its share of the bonds, so a formally empty shell has one too.", "What a shell has below the lowest energy that is counted, as in the 2s bands of N, O and F, is left out, so its count can be short.", "Energies are from the valence-band top, and states are counted down to −12 eV, or −17 for K 3p and Hg 5d. A shell may have gaps between its marks, so its centre is a mean and needn't be a level. Weight in a distant band can pull a mark far out, and the centre too.", "The shares of the highest filled and the lowest empty state are means over any states that are degenerate with them. Those within 0.3 eV can differ, since a flatter band nearby can outweigh that state.", "The d shell of Sc is wide enough to take in part of the neighbours' states, so its weight in the filled states can be too high.", "These states are calculated without spin–orbit coupling, which would split Hg 5d.", "The remaining notes are on the crystal's structure and ground state.", "The gap of a halide in r²SCAN is typically 25 to 35% too narrow, by our tests.", "With spin–orbit coupling a gap in r²SCAN is usually too narrow, so it needn't be nearer the real one than the gap without."], "caution": "Some of these results are doubtful; see the notes after them.", "values": {"filled_shells": {"K 3p": {"electrons_per_atom": 6.0, "centre_eV": -9.52, "lower_mark_eV": -9.6, "upper_mark_eV": -9.5}, "Hg 5d": {"electrons_per_atom": 9.9, "centre_eV": -3.38, "lower_mark_eV": -4.4, "upper_mark_eV": -0.5}, "Sc 3d": {"electrons_per_atom": 1.0, "centre_eV": -2.49, "lower_mark_eV": -3.9, "upper_mark_eV": -1.5}, "F 2p": {"electrons_per_atom": 5.7, "centre_eV": -1.83, "lower_mark_eV": -3.5, "upper_mark_eV": -0.7}}, "shares_within_0.3_eV_of_the_valence_band_top_percent": {"F 2p": 68, "Hg 5d": 30, "Sc 3d": 1, "the rest": 1}, "shares_within_0.3_eV_of_the_conduction_band_bottom_percent": {"F 2p": 16, "Sc 3d": 2, "the rest": 82}, "shares_of_the_highest_filled_state_percent": {"F 2p": 69, "Hg 5d": 29, "the rest": 1}, "shares_of_the_lowest_empty_state_percent": {"F 2p": 14, "Sc 3d": 2, "the rest": 84}}, "structure": {"cell": {"a": 5.888, "c": 10.543}, "sites": [["K", "2b", 0, 0, 0], ["Hg", "2c", "1/3", "2/3", 0.25], ["Sc", "2d", "2/3", "1/3", 0.25], ["F", "12i", 0.0361, 0.3897, 0.6446]], "relaxed_in": "r²SCAN", "starting_structure": "a calculated one from the Alexandria database"}, "ground_state": {"method": "r²SCAN", "program": "our DFT code", "energy_above_hull_meV_per_atom": 54, "magnetic_order": "none"}, "notes_on_the_results": {"notes": ["The highest energy at which K 3p holds most of the states is −9.48 eV, and the next band begins 5.05 eV above that.", "The rest of the states lies in shells that aren't named, such as most elements' outer s, or in no orbital, as between the atoms. At the conduction-band bottom it is so large that the named shells are a poor description. Most metals' empty p shells aren't projected on, so their neighbours' counts and shares take in part of that weight."]}, "run_times": {"this_property": ["Our DFT code, r²SCAN single point with density of states (18 atoms, 75 k-points, 726-point k-mesh for the density of states): 20 s on 16 vCPUs (Intel Xeon)."]}}